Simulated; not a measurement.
{"formula": "Ca2Au2GaAl3", "space_group": "Cm", "property": "orbital make-up of the electronic states", "method": {"name": "r²SCAN, with Löwdin's projections of the states", "program": "our DFT code", "known_error": "In our tests on 61 crystals, our DFT code and VASP agreed within 0.05 eV on a centre and 1 point on a share nine times in ten, but another choice of orbitals often changes a share by 10 to 60% of itself, and typically moves a centre by 0.1 eV, or by 0.3 for an early metal's d and 0.7 for a metal's p."}, "notes": ["Our DFT code projects the states on free atoms' orbitals, made orthogonal by Löwdin's method, and our own script averages over energy, so counts and shares are approximate.", "A shell's centre is the mean energy of the middle 80% of its filled states, over all its element's atoms, and its marks are the means around their 10% and 90% points. Its count includes its share of the bonds, so a formally empty shell has one too.", "Energies are from the Fermi level, and states are counted down to −12 eV, or −17 for Ga 4s, Ga 4p and Al 3p. A shell may have gaps between its marks, so its centre is a mean and needn't be a level. Weight in a distant band can pull a mark far out, and the centre too.", "Densities of states are of both spins, and are converged to about 5%, except beside narrow peaks and in dips. Those at the Fermi level are averaged over about 0.1 eV, so beside a steep edge they take in its tail.", "The rest of the states lies in shells that aren't named, such as most elements' outer s, or in no orbital, as between the atoms. Most metals' empty p shells aren't projected on, so their neighbours' counts and shares take in part of that weight.", "The empty d shell of Ca is projected on for the shares, and not for the counts.", "The d shell of Ca is wide enough to take in part of the neighbours' states, so its weight at the Fermi level can be too high.", "These states are calculated without spin–orbit coupling, which would split Au 5d."], "values": {"filled_shells": {"Au 5d": {"electrons_per_atom": 9.6, "centre_eV": -5.6, "lower_mark_eV": -6.5, "upper_mark_eV": -4.4}, "Ga 4s": {"electrons_per_atom": 1.3, "centre_eV": -6.38, "lower_mark_eV": -9.0, "upper_mark_eV": -2.0}, "Ga 4p": {"electrons_per_atom": 2.6, "centre_eV": -2.82, "lower_mark_eV": -6.7, "upper_mark_eV": -0.5}, "Al 3p": {"electrons_per_atom": 2.6, "centre_eV": -2.98, "lower_mark_eV": -7.0, "upper_mark_eV": -0.5}}, "states_at_the_fermi_level_per_eV_per_atom": 0.28, "mean_states_per_eV_per_atom_in_ranges_from_the_fermi_level": {"−1.5 to 0 eV": 0.44, "−0.3 to 0 eV": 0.33, "0 to 0.3 eV": 0.26, "0 to 1.5 eV": 0.27}, "shares_at_the_fermi_level_percent": {"Al 3p": 37, "Ca 3d": 28, "Ga 4p": 13, "Au 5d": 4, "Ga 4s": 1, "the rest": 16}, "states_at_the_fermi_level_per_eV_per_atom_of_its_element": {"Ca 3d": 0.31, "Au 5d": 0.049, "Ga 4s": 0.029, "Ga 4p": 0.3, "Al 3p": 0.27}}, "structure": {"cell": {"a": 10.375, "b": 4.388, "c": 6.982, "beta": 90.44}, "sites": [["Ca", "2a", 0, 0, 0], ["Ca", "2a", 0.1504, 0, 0.5071], ["Au", "2a", 0.2841, 0, 0.0027], ["Au", "2a", 0.863, 0, 0.503], ["Ga", "2a", 0.4478, 0, 0.7], ["Al", "2a", 0.4357, 0, 0.3123], ["Al", "2a", 0.7154, 0, 0.1986], ["Al", "2a", 0.7159, 0, 0.8102]], "relaxed_in": "r²SCAN", "starting_structure": "a calculated one from the Open Quantum Materials Database"}, "ground_state": {"method": "r²SCAN", "program": "our DFT code", "energy_above_hull_meV_per_atom": 44, "magnetic_order": "none"}, "notes_on_the_results": {"notes": ["Within 1.5 eV of the Fermi level the density of states, per eV and atom and averaged over about 0.1 eV, is highest (0.57) at the upper end of that range. Within 1.5 eV of the Fermi level it is lowest (0.15) at +0.85 eV."]}, "run_times": {"this_property": ["Our DFT code, r²SCAN single point with density of states, 2 runs (8 atoms, 405 k-points, 2,560-point k-mesh for the density of states): 53 to 60 s each on 16 vCPUs (AMD EPYC).", "Of these, the runs added for the analysis of the shells (methods run: r²SCAN) used 16 vCPU-minutes.", "Of these, the runs added for the analysis of the Fermi level (methods run: r²SCAN) used 14 vCPU-minutes.", "A calculation may also rest on runs that weren't added for it."]}}